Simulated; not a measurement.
{"material": "RuAl(110) on NaCl(110) (rock salt structure)", "family": "metal films on oxides and halides", "design": {"metal": "RuAl(110)", "substrate": "NaCl(110)"}, "interface": "RuAl(110) on NaCl(110) (rock salt structure)", "metal_structure": "caesium chloride", "model": "A clean film on a clean face, at 0 K. It is strained to a common cell with at least six of its atoms to a layer, and never to a smaller one or a multiple of that, even where the two lattices match, so it usually meets the face at many different sites. The work of adhesion is the work to part them, or twice the metal's surface energy if that is less. The contact angle follows from it by the Young–Dupré equation.", "method": "r²SCAN+rVV10 with PAW at 450 eV, in the DFT code. The learned potential PET-MAD searched for the face's reconstruction and the film's placing, and DFT relaxed the lowest that it found, with the ceramic's lower half held and the film's outer layers rigid. There is no dipole correction. Each material's crystal and surface energy, and an insulator's band edges, were calculated once beforehand, and aren't among this design's timed runs.", "check_against_measurements": {"summary": "The work of adhesion was compared with published wetting, mostly read at second hand (Harding 1970, Ogino 1973, Li 1992, Gladkikh 2015, and others). Nearly all is of liquid drops, whose works were divided by 0.78, the median ratio of the liquids' measured tensions to the calculated surface energies. On 46 pairs, changes were 0.73 J/m² off, against 0.84 for predicting none, but changes of substrate alone were no better than predicting none, and Fe, Co and Ni on silica came out about 1 J/m² too low. So the least change is supported only for a change of metal. A single contact angle, fitted to all pairs, does better, at 0.60. Pairs that reacted in the laboratory were left out, though some are allowed here, such as Ti on MgO. The angle was not scored, and the height and the barrier are unchecked. Three pairs that were found later, on Y₂O₃ and BaTiO₃, were missed by 0.4 to 0.6 J/m², and leave those figures nearly as they are. Only 16 of the listed crystals were compared, so the rest are unchecked, as are films of Sb, Bi and compounds.", "properties": {"work of adhesion": {"bar": "missed, with an error in a change of 0.73 J/m² where at most 0.45 was allowed, and 73% of signs right where 80% were needed", "least_change_taken_as_resolved": "0.8 J/m²"}}, "failed": {"a work of adhesion's change between two substrates": "an error in a change of 0.68 J/m², against a bar of 0.45 and 0.60 for predicting no change"}}, "warnings": ["The film is perfectly ordered, and none of its elements is let gather at a face. Its contact angle is only formal."], "work_of_adhesion_J_per_m2": 0.53, "work_to_part_J_per_m2": 0.53, "work_to_part_before_sides_relax_J_per_m2": 0.61, "work_to_part_by_PET_MAD_J_per_m2": 0.3, "contact_angle_degrees": 144, "metal_surface_energy_J_per_m2": 2.7, "ceramic_surface_energy_mean_of_both_faces_J_per_m2": 0.47, "first_layer_above_highest_ceramic_atom_angstrom": 2.69, "first_layer_to_nearest_ceramic_atom": {"Al–Na": {"least_angstrom": 3.05, "mean_angstrom": 3.49}, "Al–Cl": {"least_angstrom": 2.88, "mean_angstrom": 3.46}, "Ru–Na": {"least_angstrom": 3.04, "mean_angstrom": 3.5}, "Ru–Cl": {"least_angstrom": 2.66, "mean_angstrom": 3.35}}, "in_the_top_angstrom_of_a_cell_of_the_bare_face": "1 Cl and 1 Na", "area_angstrom2": 109.6, "film_principal_strains": [0.0389, -0.065], "angle_as_laid_between_film_shortest_in_plane_bond_and_face_shortest_repeat_degrees": 6.7, "k_mesh": [3, 2, 1], "electron_barrier_with_HSE06_edges_eV": 2.73, "ceramic_HSE06_gap_on_its_mesh_eV": 6.65, "barrier_range_over_the_middle_atoms_eV": 0.22, "barrier_definition": "The bulk's HSE06 conduction edge, lined up on the electrostatic potential at the slab's middle atoms, less the slab's r²SCAN+rVV10 Fermi level. The range is the span of those atoms' line-ups. That span is between single sites of a thin, relaxed slab, and isn't the mean's error. In 173 test designs the innermost atoms alone moved the mean by at most about 0.25 eV.", "bulk_HSE06_and_r2SCAN_edges_seconds_on_16_CPUs": 3, "crystals": ["RuAl is indexed in Pm-3m, with a = 2.977 Å, as DFT relaxed it. It started from the Crystallography Open Database's entry 1527371, which PET-MAD relaxed first."], "structure_relaxed_by_PET_MAD": {"cell_angstrom": [[-7.873, 5.567, 0.0], [-3.937, -11.134, 0.0], [0.0, 0.0, 28.083]], "elements": ["Na", "Na", "Na", "Na", "Na", "Cl", "Cl", "Cl", "Cl", "Cl", "Na", "Na", "Na", "Na", "Na", "Cl", "Cl", "Cl", "Cl", "Cl", "Na", "Na", "Na", "Na", "Na", "Cl", "Cl", "Cl", "Cl", "Cl", "Na", "Na", "Na", "Na", "Na", "Cl", "Cl", "Cl", "Cl", "Cl", "Na", "Na", "Na", "Na", "Na", "Cl", "Cl", "Cl", "Cl", "Cl", "Al", "Al", "Al", "Al", "Al", "Al", "Al", "Al", "Al", "Ru", "Ru", "Ru", "Ru", "Ru", "Ru", "Ru", "Ru", "Ru", "Al", "Al", "Al", "Al", "Al", "Al", "Al", "Al", "Al", "Ru", "Ru", "Ru", "Ru", "Ru", "Ru", "Ru", "Ru", "Ru", "Al", "Al", "Al", "Al", "Al", "Al", "Al", "Al", "Al", "Ru", "Ru", "Ru", "Ru", "Ru", "Ru", "Ru", "Ru", "Ru", "Al", "Al", "Al", "Al", "Al", "Al", "Al", "Al", "Al", "Ru", "Ru", "Ru", "Ru", "Ru", "Ru", "Ru", "Ru", "Ru"], "positions_angstrom": [[-5.91, -2.779, 5.679], [-5.91, 2.788, 5.679], [-1.974, -2.779, 5.679], [-5.91, -8.346, 5.679], [-9.847, -2.779, 5.679], [-5.898, -5.568, 5.5], [-5.898, -0.0, 5.5], [-9.835, -0.0, 5.5], [-1.961, -0.0, 5.5], [-9.835, -5.568, 5.5], [-7.864, -5.565, 7.423], [-7.864, 0.002, 7.423], [-3.927, -5.565, 7.423], [-3.927, 0.002, 7.423], [-11.8, -5.565, 7.423], [-7.873, -2.783, 7.505], [-7.873, 2.784, 7.505], [-3.937, -2.783, 7.505], [-3.937, 2.784, 7.505], [-3.937, -8.351, 7.505], [-5.905, -2.784, 9.481], [-5.905, 2.784, 9.481], [-1.968, -2.784, 9.481], [-5.905, -8.351, 9.481], [-9.842, -2.784, 9.481], [-5.905, -5.567, 9.481], [-5.905, -0.0, 9.481], [-1.968, -5.567, 9.481], [-1.968, -0.0, 9.481], [-9.842, -5.567, 9.481], [-7.897, -5.578, 11.43], [-7.887, -0.017, 11.521], [-3.976, -5.578, 11.431], [-3.901, 0.006, 11.436], [0.031, 0.002, 11.445], [-7.861, -2.767, 11.497], [-7.901, 2.752, 11.511], [-3.919, -2.773, 11.435], [-7.881, -8.383, 11.468], [-3.936, -8.35, 11.462], [-5.826, -2.87, 13.341], [-5.907, 2.738, 13.38], [-2.04, -2.738, 13.371], [-5.905, -8.322, 13.358], [-9.851, -2.819, 13.383], [-6.0, -5.628, 13.477], [-5.701, -0.127, 13.54], [-2.2, -5.537, 13.533], [-1.81, 0.137, 13.636], [-9.827, -5.605, 13.37], [-7.95, -0.232, 16.251], [-10.572, -4.548, 16.214], [-6.616, -2.683, 16.282], [-9.279, -7.035, 16.249], [-5.259, -5.15, 16.143], [-13.21, -8.897, 16.291], [-7.926, -9.462, 16.225], [-11.905, -2.113, 16.217], [-14.561, -6.429, 16.205], [-10.538, 0.044, 16.071], [-13.161, -4.304, 16.112], [-9.238, -2.415, 16.29], [-11.894, -6.731, 16.228], [-7.936, -4.866, 16.208], [-4.003, -3.0, 16.249], [-10.583, -9.178, 16.273], [-6.684, -7.266, 16.206], [-9.295, -11.614, 16.061], [-9.932, -1.141, 18.33], [-12.55, -5.469, 18.32], [-8.588, -3.635, 18.358], [-11.232, -7.95, 18.354], [-7.291, -6.099, 18.35], [-11.206, 1.31, 18.311], [-9.895, -10.441, 18.328], [-5.968, -8.578, 18.282], [-8.618, -12.894, 18.313], [-12.538, -10.128, 18.375], [-11.238, -3.319, 18.357], [-7.281, -1.457, 18.375], [-9.919, -5.786, 18.358], [-5.962, -3.948, 18.356], [-13.859, -7.64, 18.373], [-8.594, -8.264, 18.372], [-12.525, -0.833, 18.331], [-7.299, -10.743, 18.337], [-7.943, -0.225, 20.478], [-10.568, -4.555, 20.478], [-6.631, -2.699, 20.478], [-9.255, -7.029, 20.478], [-5.319, -5.173, 20.478], [-13.192, -8.885, 20.478], [-7.943, -9.503, 20.478], [-11.88, -2.08, 20.478], [-14.504, -6.41, 20.478], [-10.568, 0.085, 20.478], [-13.192, -4.245, 20.478], [-9.256, -2.39, 20.478], [-11.88, -6.72, 20.478], [-7.943, -4.864, 20.478], [-4.007, -3.008, 20.478], [-10.568, -9.194, 20.478], [-6.631, -7.338, 20.478], [-9.256, -11.668, 20.478], [-9.912, -1.152, 22.583], [-12.536, -5.482, 22.583], [-8.599, -3.627, 22.583], [-11.224, -7.957, 22.583], [-7.287, -6.101, 22.583], [-11.224, 1.322, 22.583], [-9.912, -10.431, 22.583], [-5.975, -8.575, 22.583], [-8.599, -12.905, 22.583], [-12.536, -10.122, 22.583], [-11.224, -3.318, 22.583], [-7.287, -1.462, 22.583], [-9.912, -5.792, 22.583], [-5.975, -3.936, 22.583], [-13.848, -7.648, 22.583], [-8.599, -8.266, 22.583], [-12.536, -0.843, 22.583], [-7.287, -10.74, 22.583]]}, "structure_relaxed_by_DFT": {"cell_angstrom": [[-7.873, 5.567, 0.0], [-3.937, -11.134, 0.0], [0.0, 0.0, 28.083]], "elements": ["Na", "Na", "Na", "Na", "Na", "Cl", "Cl", "Cl", "Cl", "Cl", "Na", "Na", "Na", "Na", "Na", "Cl", "Cl", "Cl", "Cl", "Cl", "Na", "Na", "Na", "Na", "Na", "Cl", "Cl", "Cl", "Cl", "Cl", "Na", "Na", "Na", "Na", "Na", "Cl", "Cl", "Cl", "Cl", "Cl", "Na", "Na", "Na", "Na", "Na", "Cl", "Cl", "Cl", "Cl", "Cl", "Al", "Al", "Al", "Al", "Al", "Al", "Al", "Al", "Al", "Ru", "Ru", "Ru", "Ru", "Ru", "Ru", "Ru", "Ru", "Ru", "Al", "Al", "Al", "Al", "Al", "Al", "Al", "Al", "Al", "Ru", "Ru", "Ru", "Ru", "Ru", "Ru", "Ru", "Ru", "Ru", "Al", "Al", "Al", "Al", "Al", "Al", "Al", "Al", "Al", "Ru", "Ru", "Ru", "Ru", "Ru", "Ru", "Ru", "Ru", "Ru", "Al", "Al", "Al", "Al", "Al", "Al", "Al", "Al", "Al", "Ru", "Ru", "Ru", "Ru", "Ru", "Ru", "Ru", "Ru", "Ru"], "positions_angstrom": [[-5.91, -2.779, 5.679], [-5.91, 2.788, 5.679], [-1.974, -2.779, 5.679], [-5.91, -8.346, 5.679], [-9.847, -2.779, 5.679], [-5.898, -5.568, 5.5], [-5.898, -0.0, 5.5], [-9.835, -0.0, 5.5], [-1.961, -0.0, 5.5], [-9.835, -5.568, 5.5], [-7.864, -5.565, 7.423], [-7.864, 0.002, 7.423], [-3.927, -5.565, 7.423], [-3.927, 0.002, 7.423], [-11.8, -5.565, 7.423], [-7.873, -2.783, 7.505], [-7.873, 2.784, 7.505], [-3.937, -2.783, 7.505], [-3.937, 2.784, 7.505], [-3.937, -8.351, 7.505], [-5.905, -2.784, 9.481], [-5.905, 2.784, 9.481], [-1.968, -2.784, 9.481], [-5.905, -8.351, 9.481], [-9.842, -2.784, 9.481], [-5.905, -5.567, 9.481], [-5.905, 0.0, 9.481], [-1.968, -5.567, 9.481], [-1.968, 0.0, 9.481], [-9.842, -5.567, 9.481], [-7.879, -5.552, 11.427], [-7.875, 0.008, 11.535], [-3.939, -5.559, 11.428], [-3.884, 0.034, 11.488], [0.013, 0.03, 11.447], [-7.848, -2.737, 11.459], [-7.906, 2.773, 11.458], [-3.912, -2.744, 11.425], [-7.879, -8.359, 11.45], [-3.93, -8.325, 11.443], [-5.822, -2.789, 13.318], [-5.951, 2.834, 13.327], [-2.013, -2.713, 13.338], [-5.907, -8.281, 13.349], [-9.81, -2.793, 13.353], [-5.952, -5.559, 13.361], [-5.784, -0.011, 13.483], [-2.109, -5.528, 13.47], [-1.825, 0.134, 13.524], [-9.828, -5.554, 13.268], [-7.975, -0.258, 16.253], [-10.551, -4.57, 16.195], [-6.612, -2.693, 16.257], [-9.315, -7.05, 16.238], [-5.241, -5.168, 16.12], [-13.206, -8.908, 16.268], [-7.891, -9.466, 16.217], [-11.928, -2.128, 16.193], [-14.613, -6.435, 16.201], [-10.535, 0.019, 16.073], [-13.164, -4.33, 16.136], [-9.258, -2.43, 16.319], [-11.938, -6.722, 16.218], [-7.917, -4.889, 16.225], [-4.004, -3.02, 16.263], [-10.569, -9.223, 16.281], [-6.687, -7.27, 16.242], [-9.323, -11.597, 16.075], [-9.944, -1.15, 18.355], [-12.549, -5.488, 18.348], [-8.59, -3.652, 18.377], [-11.241, -7.957, 18.35], [-7.305, -6.111, 18.381], [-11.205, 1.299, 18.326], [-9.902, -10.455, 18.358], [-5.973, -8.59, 18.308], [-8.628, -12.908, 18.323], [-12.532, -10.136, 18.359], [-11.237, -3.331, 18.336], [-7.295, -1.476, 18.361], [-9.929, -5.796, 18.342], [-5.968, -3.966, 18.335], [-13.862, -7.648, 18.353], [-8.61, -8.276, 18.352], [-12.544, -0.846, 18.314], [-7.3, -10.75, 18.334], [-7.95, -0.234, 20.464], [-10.574, -4.564, 20.464], [-6.638, -2.709, 20.464], [-9.262, -7.039, 20.464], [-5.326, -5.183, 20.464], [-13.199, -8.894, 20.464], [-7.95, -9.513, 20.464], [-11.886, -2.09, 20.464], [-14.511, -6.42, 20.464], [-10.574, 0.075, 20.464], [-13.199, -4.255, 20.464], [-9.262, -2.399, 20.464], [-11.887, -6.729, 20.464], [-7.95, -4.874, 20.464], [-4.013, -3.018, 20.464], [-10.574, -9.204, 20.464], [-6.638, -7.348, 20.464], [-9.262, -11.678, 20.464], [-9.918, -1.162, 22.569], [-12.543, -5.492, 22.569], [-8.606, -3.636, 22.569], [-11.23, -7.966, 22.569], [-7.294, -6.111, 22.569], [-11.23, 1.312, 22.569], [-9.918, -10.441, 22.569], [-5.982, -8.585, 22.569], [-8.606, -12.915, 22.569], [-12.543, -10.132, 22.569], [-11.23, -3.327, 22.569], [-7.294, -1.471, 22.569], [-9.918, -5.802, 22.569], [-5.982, -3.946, 22.569], [-13.855, -7.657, 22.569], [-8.606, -8.276, 22.569], [-12.543, -0.853, 22.569], [-7.294, -10.75, 22.569]]}, "run_times": ["search of a film's placings with PET-MAD (122 atoms): 51 s on 16 vCPUs (AMD EPYC).", "r²SCAN+rVV10 relaxation of a slab, 5 runs (50 to 122 atoms): 21 to 163 s each on 16 vCPUs (AMD EPYC).", "r²SCAN+rVV10 levels of a slab (122 atoms): 88 s on 16 vCPUs (Intel Xeon)."]}